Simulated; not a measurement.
{"formula": "YNi9Cu2", "space_group": "P4/mbm", "property": "Bader charges", "method": {"name": "r²SCAN, with Bader's analysis of the density", "program": "our DFT code", "known_error": "In our tests on over 100 crystals, our DFT code's and VASP's mean charges of an element differed by 0.01 e in the median, and by about 0.3 e at most, in perchlorates, where our DFT code's match a calculation with all the electrons."}, "notes": ["Sites are numbered by element in the order of the structure's list, and are given only where an element's atoms differ by 0.05 e or more.", "A Bader charge is not an oxidation state: in a salt it's usually smaller, and in an alloy it also counts how the atoms share the space.", "Our own script averages the atoms' charges, and gives any maximum of the density on a bond between two like atoms of a non-metal or metalloid to those atoms.", "Electrons between the atoms, as in an electride, count as an atom's unless the density has a maximum there.", "The remaining notes are on the crystal's structure and ground state.", "r²SCAN can give a metal moments that are too large, or that the real one lacks, and can choose the wrong order."], "structure": {"cell": {"a": 7.919, "c": 4.665}, "sites": [["Y", "2a", 0, 0, 0], ["Ni", "2c", 0, 0.5, 0.5], ["Ni", "8j", 0.066, 0.2113, 0.5], ["Ni", "8k", 0.1785, 0.6785, 0.239], ["Cu", "4g", 0.3856, 0.8856, 0]], "relaxed_in": "r²SCAN", "starting_structure": "a calculated one from the Alexandria database"}, "values": {"mean_charges_e": {"Y": 1.77, "Ni": -0.2, "Cu": 0.01}, "charges_of_unlike_sites_e": {"Ni1": -0.06, "Ni2": -0.2, "Ni3": -0.24}, "mean_basin_volumes_Å3": {"Y": 14.0, "Ni": 11.9, "Cu": 12.4}}, "ground_state": {"method": "r²SCAN", "program": "our DFT code", "energy_above_hull_meV_per_atom": 25, "magnetic_order": "ferromagnetic"}, "run_times": {"this_property": ["Our DFT code, r²SCAN single point with Bader charges (24 atoms, 300 k-points, spin-polarised): 55 s on 16 vCPUs (AMD EPYC)."]}}